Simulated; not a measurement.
{"formula": "Sr2SnO4", "space_group": "P4_2/ncm", "property": "electronic permittivity and Born charges", "method": {"name": "HSE06 perturbation theory, with the ions held, on the structure from r²SCAN", "program": "dft", "known_error": "In our tests of HSE06 on 19 crystals without moments, the electronic permittivity was typically 2% from the measured one, and at worst 35% too low."}, "notes": ["The indices and the reflectance, at normal incidence, hold well below the gap and above the vibrations, and the polarisability is by Clausius and Mossotti's relation. A single permittivity is a mean over directions, and the single index and the reflectance follow from the mean electronic permittivity. The principal indices are listed lowest first, and the birefringence is their spread.", "Tensors have x along a and y in the plane of a and b, and a Born tensor is that of the atom at its site's listed position, with a row for each direction of the field. An element's sites are numbered in the structure's order.", "The structure's stability wasn't tested in HSE06.", "The values leave out spin–orbit coupling.", "The remaining notes are on the crystal's structure and ground state.", "The gap in r²SCAN is typically 20 to 30% too narrow, by our tests."], "values": {"electronic_permittivity": 3.49, "refractive_index": 1.87, "principal_refractive_indices": [1.867, 1.867, 1.873], "birefringence": 0.005, "reflectance_below_the_gap": 0.092, "electronic_polarisability_Å3_per_formula_unit": 11.3, "electronic_permittivity_tensor": [[3.49, 0, 0], [0, 3.49, 0], [0, 0, 3.51]], "born_charges_e": [{"site": "Sr", "mean": 2.45, "tensor": [[2.37, 0.05, 0.02], [0.05, 2.37, 0.02], [-0.01, -0.01, 2.61]]}, {"site": "Sn", "mean": 4.1, "tensor": [[4.32, 0.01, -0.04], [0.01, 4.32, -0.04], [0.16, 0.16, 3.65]]}, {"site": "O1", "mean": -2.28, "tensor": [[-2.58, -0.69, 0], [-0.69, -2.58, 0], [0, 0, -1.67]]}, {"site": "O2", "mean": -2.28, "tensor": [[-2.57, -0.63, 0], [-0.63, -2.57, 0], [0, 0, -1.7]]}, {"site": "O3", "mean": -2.22, "tensor": [[-1.95, 0.01, 0], [0.01, -1.95, 0], [0.02, 0.02, -2.74]]}]}, "structure": {"origin_choice": 2, "cell": {"a": 5.773, "c": 12.502}, "sites": [["Sr", "8i", 0.0116, 0.0116, 0.1468], ["Sn", "4c", 0, 0, 0.5], ["O", "4a", 0.75, 0.25, 0], ["O", "4e", 0.25, 0.25, 0.4753], ["O", "8i", 0.0364, 0.0364, 0.6628]], "relaxed_in": "r²SCAN", "starting_structure": "a calculated one from the Materials Project"}, "ground_state": {"method": "r²SCAN", "program": "dft", "energy_above_hull_meV_per_atom": 0, "magnetic_order": "none"}, "notes_on_the_results": {"notes": ["The field's k-mesh was a little too coarse. So the response is corrected by two thirds of the change that r²SCAN shows from that mesh to a converged one, since HSE06's electronic permittivity changed by about that share in our tests. Uncorrected, its mean is 3.47.", "The remaining notes are on the crystal's structure and ground state.", "The crystal's relaxation began in space group Pccn with 28 atoms in the primitive cell, and ended within 0.03 Å of the higher symmetry of space group P4_2/ncm."]}, "run_times": {"this_property": ["HSE06 single point (28 atoms, 8 k-points): 38 s on 16 vCPUs (AMD EPYC).", "HSE06 DFPT permittivity and Born charges with their ground state (28 atoms, 8 k-points): 19 min on 16 vCPUs (Intel Xeon).", "r²SCAN DFPT permittivity and Born charges with their ground state, 2 runs (28 atoms): 55 s (8 k-points) and 7.3 min (24 k-points, 288-point k-mesh for the field's response in a reduced basis) on 16 vCPUs (AMD EPYC).", "Together these used 7.5 vCPU-hours."]}}